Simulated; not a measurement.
{"formula": "MgPdF6", "space_group": "P-31c", "property": "dielectric response", "method": {"name": "r²SCAN perturbation theory, at 0 K", "program": "dft", "known_error": "In our tests against measurements, in r²SCAN, electronic permittivities under 5, in transition metals' compounds, were typically 10% off (4 crystals), and static ones under 20 were 4% off (85, mostly measured at room temperature)."}, "notes": ["The indices and the reflectance, at normal incidence, hold well below the gap and above the vibrations, and the polarisability is by Clausius and Mossotti's relation. A single permittivity is a mean over directions, and the single index and the reflectance follow from the mean electronic permittivity. The principal indices are listed lowest first, and the birefringence is their spread.", "Tensors have x along a and y in the plane of a and b, and a Born tensor is that of the atom at its site's listed position, with a row for each direction of the field.", "The listed frequencies are harmonic, at Γ and transverse, with each degenerate set given once. Stability away from Γ wasn't calculated.", "The remaining notes are on the crystal's structure and ground state.", "In our tests on compounds of Rh, Ir, Pd, Pt or Au with oxygen or a halogen, the gap in r²SCAN was typically 30 to 50% narrower than HSE06's, which may itself be too wide."], "caution": "The crystal's structure or ground state is in some doubt; see the notes after the results.", "structure": {"cell": {"a": 4.864, "c": 9.17}, "sites": [["Mg", "2c", "1/3", "2/3", 0.25], ["Pd", "2b", 0, 0, 0], ["F", "12i", 0.0121, 0.3259, 0.1217]], "relaxed_in": "r²SCAN", "starting_structure": "a calculated one from the Alexandria database"}, "values": {"static_permittivity": 5.13, "electronic_permittivity": 2.79, "ionic_permittivity": 2.34, "refractive_index": 1.67, "principal_refractive_indices": [1.663, 1.673, 1.673], "birefringence": 0.011, "reflectance_below_the_gap": 0.063, "electronic_polarisability_Å3_per_formula_unit": 8.37, "static_permittivity_tensor": [[4.93, 0, 0], [0, 4.93, 0], [0, 0, 5.51]], "electronic_permittivity_tensor": [[2.8, 0, 0], [0, 2.8, 0], [0, 0, 2.76]], "born_charges_e": [{"site": "Mg", "mean": 2.53, "tensor": [[2.37, 0, 0], [0, 2.37, 0], [0, 0, 2.86]]}, {"site": "Pd", "mean": 3.01, "tensor": [[3.06, 0.01, 0], [-0.01, 3.06, 0], [0, 0, 2.91]]}, {"site": "F", "mean": -0.92, "tensor": [[-0.52, 0.31, 0.25], [0.12, -1.29, -0.67], [0.1, -0.63, -0.96]]}], "infrared_active_frequencies_cm-1": [101, 218, 246, 248, 261, 269, 327, 385, 388, 573, 584, 590], "permittivity_that_each_adds": [0.06, 0.1, 0.38, 0.18, 0.02, 0.19, 0.03, 0.37, 0.29, 0.42, 0.08, 0.23], "other_optical_frequencies_cm-1": [124, 148, 152, 174, 226, 233, 238, 270, 289, 296, 326, 353, 401, 561, 577, 600, 620, 665], "highest_polar_longitudinal_frequency_cm-1": 676}, "ground_state": {"method": "r²SCAN", "program": "dft", "energy_above_hull_meV_per_atom": 8, "magnetic_order": "none"}, "notes_on_the_results": {"notes": ["Of the 2.34 that the ions add to the mean permittivity, 0.42 comes from the vibration at 573 cm⁻¹ (kinetic energy 71% F and 29% Pd), 0.38 from that at 246 cm⁻¹ (66% F and 34% Mg) and 0.37 from that at 385 cm⁻¹ (51% F and 40% Mg). The lowest vibration that adds 0.1 or more is at 218 cm⁻¹ (93% F), and adds 0.10. The polar vibrations' mean frequency, weighted by what each adds and taken over inverse squares, is 329 cm⁻¹. That leaves out those under 218 cm⁻¹, which together add only 0.06.", "The lowest optical vibration's kinetic energy is 50% Pd and 50% F, and the highest one's 75% F and 25% Pd.", "The structure's symmetry forbids piezoelectricity.", "The remaining notes are on the crystal's structure and ground state.", "The crystal lies 8 meV per atom above another structure of this formula, a measured one (COD 1537398) in space group R-3."]}, "run_times": {"this_property": ["r²SCAN DFPT Γ-point phonons, permittivity and Born charges with their ground state (16 atoms, 108 k-points, further k-points of its own for the field's response): 49 s on 16 vCPUs (Intel Xeon)."]}}